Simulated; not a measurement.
{"formula": "SrLaIn4", "space_group": "F-43m", "property": "orbital make-up of the electronic states", "method": {"name": "r²SCAN, with Löwdin's projections of the states", "program": "our DFT code", "known_error": "In our tests on 61 crystals, our DFT code and VASP agreed within 0.05 eV on a centre and 1 point on a share nine times in ten, but another choice of orbitals often changes a share by 10 to 60% of itself, and typically moves a centre by 0.1 eV, or by 0.3 for an early metal's d and 0.7 for a metal's p."}, "notes": ["Our DFT code projects the states on free atoms' orbitals, made orthogonal by Löwdin's method, and our own script averages over energy, so counts and shares are approximate.", "A shell's centre is the mean energy of the middle 80% of its filled states, over all its element's atoms, and its marks are the means around their 10% and 90% points. Its count includes its share of the bonds, so a formally empty shell has one too.", "Energies are from the Fermi level, and states are counted down to −12 eV, or −17 for La 5d, In 5s and In 5p. A shell may have gaps between its marks, so its centre is a mean and needn't be a level. Weight in a distant band can pull a mark far out, and the centre too.", "Densities of states are of both spins, and are converged to about 5%, except beside narrow peaks and in dips. Those at the Fermi level are averaged over about 0.1 eV, so beside a steep edge they take in its tail.", "The rest of the states lies in shells that aren't named, such as most elements' outer s, or in no orbital, as between the atoms. Most metals' empty p shells aren't projected on, so their neighbours' counts and shares take in part of that weight.", "The empty d shell of Sr is projected on for the shares, and not for the counts.", "The d shells of Sr and La are wide enough to take in part of the neighbours' states, so their weight in the filled states and at the Fermi level can be too high.", "The f shell of La is empty in the free atom, so its count is mixed in from other states, and its weight in the filled states and at the Fermi level depends much on the projection.", "These states are calculated without spin–orbit coupling, which would split In 5p."], "values": {"filled_shells": {"La 5d": {"electrons_per_atom": 2.3, "centre_eV": -1.71, "lower_mark_eV": -5.3, "upper_mark_eV": -0.2}, "La 4f": {"electrons_per_atom": 0.1, "centre_eV": -1.12, "lower_mark_eV": -3.5, "upper_mark_eV": -0.2}, "In 5s": {"electrons_per_atom": 1.1, "centre_eV": -5.48, "lower_mark_eV": -8.3, "upper_mark_eV": -2.0}, "In 5p": {"electrons_per_atom": 2.2, "centre_eV": -2.71, "lower_mark_eV": -6.9, "upper_mark_eV": -0.5}}, "states_at_the_fermi_level_per_eV_per_atom": 0.58, "mean_states_per_eV_per_atom_in_ranges_from_the_fermi_level": {"−1.5 to 0 eV": 0.53, "−0.3 to 0 eV": 0.47, "0 to 0.3 eV": 0.67, "0 to 1.5 eV": 0.85}, "shares_at_the_fermi_level_percent": {"In 5p": 41, "La 5d": 32, "Sr 4d": 15, "In 5s": 6, "La 4f": 3, "the rest": 4}, "states_at_the_fermi_level_per_eV_per_atom_of_its_element": {"Sr 4d": 0.54, "La 5d": 1.1, "La 4f": 0.1, "In 5s": 0.049, "In 5p": 0.36}}, "structure": {"cell": {"a": 8.756}, "sites": [["Sr", "4a", 0, 0, 0], ["La", "4c", 0.25, 0.25, 0.25], ["In", "16e", 0.6248, 0.6248, 0.6248]], "relaxed_in": "r²SCAN", "starting_structure": "a calculated one from the Alexandria database"}, "ground_state": {"method": "r²SCAN", "program": "our DFT code", "energy_above_hull_meV_per_atom": 91, "magnetic_order": "none"}, "notes_on_the_results": {"notes": ["Within 1.5 eV of the Fermi level the density of states, per eV and atom and averaged over about 0.1 eV, is highest (4.09) at the upper end of that range. Within 1.5 eV of the Fermi level it is lowest (0.32) at +0.35 eV."]}, "run_times": {"this_property": ["Our DFT code, r²SCAN single point with density of states, 2 runs (6 atoms, 7×7×7 k-mesh, 13×13×13 k-mesh for the density of states): 41 to 43 s each on 4 vCPUs (Intel Xeon).", "Of these, the runs added for the analysis of the shells (methods run: r²SCAN) used 2.7 vCPU-minutes.", "Of these, the runs added for the analysis of the Fermi level (methods run: r²SCAN) used 2.9 vCPU-minutes.", "A calculation may also rest on runs that weren't added for it."]}}